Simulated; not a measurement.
{"material": "amorphous Si₈₇Al₁₃ oxynitride with 76% N", "family": "silicate glasses and oxynitrides", "design": {"base": "Si", "second": "Al", "second_percent": 13, "third": null, "third_percent": 0, "fourth": null, "fourth_percent": 0, "nitrogen": 76}, "nominal_atomic_percent": {"Al": 5.41, "N": 44.36, "O": 14.01, "Si": 36.22}, "method": "One cell of this glass, which learned potentials quenched from the melt and DFT then relaxed. One cell's values scatter about the glass's. Springs kept the hot anions from pairing. So fast a quench leaves more disorder than a real glass has, and the composition may really crystallise or unmix. VASP then calculated the cells in r²SCAN+rVV10 at one k-point, without spin. A cell counts as relaxed if no force is over 0.15 eV/Å. A learned potential proposes how the ions follow a strain or a field, and directions in which it slides are pinned. That can leave one cell's modulus a fifth too high. The moduli are Voigt's averages, an upper bound. Neighbours are counted within 1.32 times the cation's usual distance to its three nearest anions, and their means are over the cations. The mean bond length averages each kind of bond's median. The formation energy is from the elements' crystals and molecules, whose runs had their own cutoff and k-meshes, with no correction. The electrons' responses are plain r²SCAN's. The spectrum is of independent electrons on a finer mesh, with the empty bands raised by HSE06's shift. Tauc's line is fitted where α is 30,000 to 200,000 per cm, and no gap is given where it ends well below the cells' lowest transitions. The index is at 633 nm, from ε∞ in a finite field, with that spectrum's dispersion.", "check_against_measurements": {"summary": "Against measurements on dense films and bulk glasses of oxides and oxynitrides, this method's mean error, and its root-mean-square error in a change, were: density 1% low and 5% (45 cases); Young's modulus 18% low and 21% (29 cases); index 1% high and 3% (34 cases); dielectric constant κ 3% low and 37% (76 cases); Tauc gap 13% low and 23% (31 cases, and 1 with no value). Over amorphous materials of all sorts, they were 1% high and 2% for 50 bond lengths, and 1% high and 13% for 53 coordination numbers. No formation energy or thermal conductivity was compared.", "properties": {"density": {"bar": "met", "least_change_taken_as_resolved": "12%"}, "Young's modulus": {"bar": "missed, with an error in a change of 21% (23% among films), against a bar of 11% and 64% for predicting no change", "least_change_taken_as_resolved": "26%"}, "refractive index": {"bar": "missed, with an error in a change of 4.1% among films, against a bar of 3.5% and 19% for predicting no change", "least_change_taken_as_resolved": "7%"}, "dielectric constant κ": {"bar": "missed, with an error in a change of 37% (45% among films), against a bar of 15% and 90% for predicting no change", "least_change_taken_as_resolved": "57%"}, "Tauc gap": {"bar": "missed, with an error in a change of 23%, against a bar of 9% and 39% for predicting no change", "least_change_taken_as_resolved": "26%"}, "mean bond length": {"bar": "missed, with an error in a change of 2.7% among films, against a bar of 2% and 22% for predicting no change", "least_change_taken_as_resolved": "4%"}, "mean coordination number": {"bar": "missed, with an error in a change of 13% (15% among films), against a bar of 10% and 69% for predicting no change", "least_change_taken_as_resolved": "17%"}}}, "atoms_in_the_cell": {"Al": 6, "N": 46, "O": 14, "Si": 37}, "density_g_per_cm3": 2.985, "youngs_modulus_gpa": 197.704, "mean_coordination": 3.953, "mean_bond_length_angstrom": 1.738, "formation_energy_ev_per_atom": -1.48, "static_dielectric_constant": 8.037, "refractive_index": 1.948, "tauc_gap_ev": 4.212, "bulk_modulus_gpa": 128.468, "shear_modulus_gpa": 79.495, "electronic_dielectric_constant": 3.693, "hse06_gap_between_levels_at_gamma_ev": 3.815, "failures": [], "structure_from_the_learned_potential": {"cubic_cell_side_angstrom": 10.496, "positions_angstrom": {"Al": [[7.65, 8.223, 5.164], [1.504, 5.189, 1.481], [7.783, 5.47, 2.658], [9.623, 1.278, 4.943], [4.877, 10.402, 3.276], [3.968, 5.249, 7.892]], "N": [[8.667, 5.266, 4.366], [5.174, 0.304, 1.529], [5.612, 1.282, 7.483], [6.544, 2.618, 9.814], [0.221, 4.257, 5.872], [1.904, 10.396, 5.577], [0.675, 6.814, 7.705], [6.022, 7.341, 5.391], [0.055, 0.099, 9.644], [8.233, 2.412, 4.462], [2.929, 7.768, 5.514], [0.147, 4.098, 8.266], [3.224, 6.506, 9.133], [3.321, 1.106, 3.137], [2.029, 3.607, 2.259], [9.436, 7.685, 9.611], [9.762, 9.176, 1.418], [7.14, 9.727, 6.249], [6.304, 4.65, 5.233], [5.826, 5.585, 7.67], [4.728, 8.619, 3.412], [6.758, 10.296, 9.894], [3.289, 5.554, 1.356], [5.43, 5.248, 10.207], [0.364, 1.332, 1.782], [4.144, 3.479, 8.482], [6.062, 6.181, 2.772], [2.213, 9.098, 8.033], [8.682, 6.621, 1.583], [9.277, 9.261, 7.639], [5.564, 1.09, 4.582], [4.622, 3.611, 3.375], [4.191, 2.85, 0.759], [6.586, 7.883, 8.84], [10.41, 1.551, 6.814], [7.543, 3.734, 1.968], [7.78, 1.282, 1.583], [4.965, 7.822, 0.583], [4.447, 9.576, 6.085], [2.591, 5.245, 6.618], [8.204, 7.152, 6.814], [0.955, 1.763, 4.347], [2.592, 0.492, 0.154], [7.019, 8.917, 1.87], [0.129, 5.243, 0.275], [3.326, 2.306, 5.872]], "O": [[3.861, 5.842, 4.297], [8.045, 5.541, 9.578], [1.308, 9.686, 3.01], [8.302, 1.221, 8.267], [8.646, 8.079, 3.791], [8.298, 3.594, 6.744], [9.403, 0.051, 3.762], [1.169, 2.688, 10.139], [1.163, 5.935, 4.182], [2.863, 1.098, 8.005], [4.407, 9.673, 9.177], [9.144, 2.991, 10.287], [10.269, 3.845, 3.113], [1.366, 8.172, 10.241]], "Si": [[7.682, 2.338, 2.899], [5.279, 5.151, 3.912], [5.736, 0.2, 6.102], [6.743, 1.209, 8.823], [6.772, 10.46, 1.11], [7.533, 8.679, 7.577], [10.333, 4.929, 4.365], [0.005, 3.792, 9.909], [8.542, 8.194, 2.182], [2.802, 9.205, 6.413], [4.255, 2.21, 4.336], [2.546, 6.16, 5.17], [1.976, 0.319, 3.923], [5.071, 3.543, 9.917], [4.586, 8.165, 5.045], [7.86, 3.965, 5.183], [9.873, 3.296, 7.003], [6.587, 6.072, 6.293], [9.652, 7.576, 7.872], [1.0, 1.177, 0.176], [5.641, 7.791, 2.204], [6.542, 6.068, 9.111], [3.64, 3.942, 1.953], [3.823, 1.212, 1.194], [4.14, 6.35, 0.113], [2.95, 10.302, 9.06], [0.997, 5.172, 7.182], [5.647, 8.884, 9.84], [1.701, 1.551, 6.006], [10.384, 8.926, 10.335], [9.206, 6.258, 0.042], [1.935, 7.557, 8.789], [9.672, 0.341, 8.152], [0.842, 2.642, 2.837], [10.365, 10.316, 2.493], [7.735, 2.774, 0.544], [4.084, 2.149, 7.479]]}}, "structure_relaxed_by_dft": {"cubic_cell_side_angstrom": 10.481, "positions_angstrom": {"Al": [[7.638, 8.216, 5.165], [1.497, 5.178, 1.482], [7.773, 5.465, 2.654], [9.617, 1.265, 4.943], [4.889, 10.402, 3.265], [3.958, 5.236, 7.878]], "N": [[8.642, 5.255, 4.362], [5.187, 0.314, 1.518], [5.583, 1.275, 7.479], [6.53, 2.62, 9.786], [0.218, 4.242, 5.858], [1.911, 10.375, 5.574], [0.675, 6.796, 7.687], [6.016, 7.327, 5.376], [0.056, 0.104, 9.628], [8.219, 2.4, 4.46], [2.918, 7.752, 5.508], [0.152, 4.092, 8.249], [3.216, 6.488, 9.115], [3.325, 1.106, 3.121], [2.032, 3.612, 2.284], [9.42, 7.674, 9.591], [9.749, 9.163, 1.414], [7.128, 9.711, 6.247], [6.288, 4.636, 5.23], [5.808, 5.573, 7.658], [4.723, 8.622, 3.412], [6.751, 10.275, 9.86], [3.276, 5.553, 1.358], [5.416, 5.241, 10.196], [0.365, 1.332, 1.781], [4.117, 3.473, 8.477], [6.052, 6.177, 2.764], [2.201, 9.078, 8.03], [8.683, 6.613, 1.588], [9.269, 9.246, 7.625], [5.536, 1.072, 4.599], [4.629, 3.606, 3.37], [4.183, 2.847, 0.761], [6.563, 7.866, 8.832], [10.408, 1.545, 6.803], [7.568, 3.739, 1.948], [7.791, 1.285, 1.55], [4.944, 7.814, 0.582], [4.445, 9.535, 6.111], [2.594, 5.222, 6.595], [8.182, 7.142, 6.807], [0.959, 1.748, 4.344], [2.587, 0.492, 0.158], [7.015, 8.901, 1.859], [0.129, 5.236, 0.278], [3.316, 2.309, 5.867]], "O": [[3.86, 5.848, 4.283], [8.03, 5.534, 9.566], [1.309, 9.667, 3.005], [8.286, 1.214, 8.242], [8.639, 8.07, 3.797], [8.281, 3.596, 6.744], [9.379, 0.055, 3.754], [1.182, 2.696, 10.129], [1.148, 5.936, 4.18], [2.822, 1.1, 7.973], [4.396, 9.694, 9.168], [9.135, 2.979, 10.237], [10.248, 3.832, 3.108], [1.361, 8.154, 10.233]], "Si": [[7.753, 2.343, 2.866], [5.274, 5.146, 3.905], [5.718, 0.19, 6.105], [6.725, 1.21, 8.8], [6.783, 10.445, 1.096], [7.523, 8.676, 7.584], [10.305, 4.921, 4.358], [0.013, 3.794, 9.89], [8.536, 8.18, 2.185], [2.797, 9.183, 6.414], [4.253, 2.212, 4.334], [2.539, 6.149, 5.156], [1.985, 0.31, 3.92], [5.056, 3.54, 9.905], [4.577, 8.146, 5.04], [7.839, 3.949, 5.179], [9.856, 3.285, 6.997], [6.576, 6.063, 6.289], [9.636, 7.56, 7.854], [0.999, 1.185, 0.178], [5.629, 7.784, 2.2], [6.523, 6.059, 9.099], [3.639, 3.942, 1.957], [3.82, 1.209, 1.206], [4.123, 6.343, 0.114], [2.923, 10.291, 9.049], [1.0, 5.156, 7.162], [5.622, 8.874, 9.82], [1.707, 1.539, 6.019], [10.365, 8.915, 10.316], [9.196, 6.25, 0.044], [1.928, 7.536, 8.777], [9.661, 0.341, 8.131], [0.847, 2.636, 2.84], [10.351, 10.299, 2.49], [7.727, 2.783, 0.519], [4.067, 2.152, 7.467]]}}, "run_times": ["melt and quench on the learned potential PET-MAD-S 1.6 (with VASP's single points, to correct its pressure), 6 runs (101 to 103 atoms): 3,566 to 6,379 s each on 4 vCPUs (AMD EPYC).", "r²SCAN+rVV10 relaxation in VASP, 6 runs (101 to 103 atoms): 154 to 390 s each on 16 vCPUs (AMD EPYC, Intel Xeon).", "r²SCAN response to a field in VASP, 4 runs (101 to 103 atoms): 446 to 897 s each on 16 vCPUs (AMD EPYC, Intel Xeon).", "r²SCAN+rVV10 force constants in VASP, 4 runs (101 to 103 atoms): 483 to 638 s each on 16 vCPUs (AMD EPYC).", "r²SCAN+rVV10 elastic constants in VASP, 6 runs (101 to 103 atoms): 536 to 783 s each on 16 vCPUs (AMD EPYC, Intel Xeon).", "HSE06 levels in VASP, 4 runs (101 to 103 atoms): 85 to 126 s each on 16 vCPUs (AMD EPYC, Intel Xeon).", "r²SCAN optical spectrum in VASP, 4 runs (101 to 103 atoms): 316 to 543 s each on 16 vCPUs (AMD EPYC, Intel Xeon)."]}